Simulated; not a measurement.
{"material": "Zn on 6H-SiC(0001)", "family": "contacts to silicon carbide", "design": {"semiconductor": "6H-SiC", "face": "(0001)", "contact": "Zn"}, "name": "Zn on 6H-SiC(0001)", "semiconductor": "6H-SiC", "semiconductor_face": "(0001)", "contact": "Zn", "contact_structure": "hcp", "contact_space_group": "P6_3/mmc", "spin": "none, so any magnetic order is left out", "terminating_element": null, "segregated_element": null, "method": "Periodic cells of alternating semiconductor and contact, each with two interfaces and its own orientation of the contact, which takes the strain. The learned potential PET-MAD chose each cell's endings and arrangement. Our DFT code then relaxed all but the semiconductor's middle in r²SCAN (PAW, 480 eV). A barrier joins r²SCAN's Fermi level to the bulk's HSE06 band edges through the electrostatic potential in that middle, with spin–orbit coupling in the valence edge. It is the named face's, and the interface energy is the mean of that face's and the opposite one's. The interface energy is against the bulk semiconductor and the strained contact, whose strain energy is the learned potential's, at the chemical potentials given, which are in the middle of any range that is left free, and against the pure element for any added atoms. That with no reservoir has each cell at the potentials that favour it least, of those that the two crystals allow. A relaxation has settled once its forces are under 0.12 eV/Å and the next step promises under 0.03 eV, or once they are under 0.35 eV/Å and two steps have gained under 0.03 eV.", "check_against_measurements": {"summary": "This method failed its comparison with measurements on such contacts. Against 8 published barriers of cleanly laid or reacted contacts on bare 6H-SiC, it was 0.39 eV off (root mean square), and 0.18 eV too high on average. Seven more, on oxygen-covered 3C-SiC, were 0.71 eV too low. Over all 15, the difference between two contacts was 0.51 eV off, which is worse than the 0.41 eV of predicting none, and had the right sign in only 12 of 23 pairs that differ by 0.2 eV or more. Most compounds, and interface energies, are unchecked. The calculated gaps are 0.11 to 0.14 eV under the measured ones in Hara's thesis (Kyoto University). So these values are this method's, and aren't known to be a real contact's.", "properties": {}}, "notes": ["on this polar face the barrier is rough, as the potential's slope in the semiconductor's middle is followed in a straight line to the face", "every interface is clean and at 0 K; the search lets the outer 3 to 4 Å of each crystal mix, which for a reactive metal can take up most or all of the contact, as that may be only 11 Å thick", "the search is short and can miss the lowest arrangement, and the barriers have no image lowering or band bending", "the k-mesh is shifted to leave out the zone's centre, so states at a band's very edge aren't sampled; a negative barrier means that the Fermi level lies in the band, and its size is rough", "VASP supplied the band edges' small steps from the k-mesh to the true extrema, and the spin–orbit shift", "the search could add or remove outer atoms, so the element that meets the contact needn't be the one that usually ends this face"], "caution": "Some of these results are doubtful; see the notes after them.", "electron_barrier_eV": 1.22, "hole_barrier_eV": 1.69, "hse06_band_gap_eV": 2.91, "interface_energy_J_per_m2": 1.65, "interface_energy_with_no_reservoir_J_per_m2": 1.65, "values_are": "means over the cells", "cells_without_a_result": 0, "barrier_standard_error_eV": 0.16, "barrier_standard_error_is": "from these cells' scatter", "chemical_potentials_against_the_elements_eV": {"Si": -0.36, "C": -0.36, "Zn": 0.0}, "cells": [{"contact_face": "(0001)", "contact_strains_percent": [3.2, 3.2], "area_angstrom2": 57.4, "formula": "C63Si63Zn49", "electron_barrier_eV": 1.46, "hole_barrier_eV": 1.44, "interface_energy_J_per_m2": 1.55, "rough_electron_barrier_at_the_opposite_face_eV": 2.58, "k_mesh": [4, 4, 1], "largest_force_eV_per_angstrom": 0.105, "relaxation_settled": true, "thickest_mixed_layer_angstrom": 0.0, "contact_atoms": 49, "contact_atoms_over_3.6_angstrom_from_the_semiconductors": 35, "structure_from_the_learned_potential": {"lattice_angstrom": [[-1.538, 7.993, 0.0], [-6.153, -5.329, 0.0], [-2.036, 1.152, 35.684]], "species": ["Zn", "Zn", "Zn", "Zn", "Zn", "Zn", "Zn", "Zn", "Zn", "Zn", "Zn", "Zn", "Zn", "Zn", "Zn", "C", "C", "C", "C", "C", "C", "C", "Si", "Si", "Si", "Si", "Si", "Si", "Si", "C", "C", "C", "C", "C", "C", "C", "Si", "Si", "Si", "Si", "Si", "Si", "Si", "C", "C", "C", "C", "C", "C", "C", "Si", "Si", "Si", "Si", "Si", "Si", "Si", "C", "C", "C", "C", "C", "C", "C", "Si", "Si", "Si", "Si", "Si", "Si", "Si", "C", "C", "C", "C", "C", "C", "C", "Si", "Si", "Si", "Si", "Si", "Si", "Si", "C", "C", "C", "C", "C", "C", "C", "Si", "Si", "Si", "Si", "Si", "Si", "Si", "C", "C", "C", "C", "C", "C", "C", "Si", "Si", "Si", "Si", "Si", "Si", "Si", "C", "C", "C", "C", "C", "C", "C", "Si", "Si", "Si", "Si", "Si", "Si", "Si", "C", "C", "C", "C", "C", "C", "C", "Si", "Si", "Si", "Si", "Si", "Si", "Si", "Zn", "Zn", "Zn", "Zn", "Zn", "Zn", "Zn", "Zn", "Zn", "Zn", "Zn", "Zn", "Zn", "Zn", "Zn", "Zn", "Zn", "Zn", "Zn", "Zn", "Zn", "Zn", "Zn", "Zn", "Zn", "Zn", "Zn", "Zn", "Zn", "Zn", "Zn", "Zn", "Zn", "Zn"], "cartesian_positions_angstrom": [[-5.829, 0.726, -14.336], [-4.068, 5.008, -14.34], [-3.921, 2.432, -14.302], [-1.126, 2.021, -14.312], [-4.922, -2.189, -14.27], [-3.0, -0.166, -14.253], [-1.618, 4.48, -14.263], [-1.635, 7.75, -14.244], [-6.147, 3.637, -12.457], [-1.474, 6.167, -12.329], [-3.046, 3.649, -12.311], [-6.302, -1.725, -12.309], [-4.451, 0.901, -12.307], [-3.206, -1.733, -12.302], [-1.559, 0.661, -12.299], [-6.151, 3.555, -10.419], [-4.607, 0.888, -10.349], [-1.541, 6.213, -10.35], [-1.539, 0.876, -10.346], [-6.163, -1.77, -10.343], [-3.073, 3.553, -10.344], [-3.086, -1.779, -10.341], [-6.153, 1.784, -9.809], [-6.15, -3.558, -9.806], [-4.622, 4.435, -9.795], [-3.071, 1.776, -9.776], [-4.622, -0.887, -9.772], [-1.542, -0.898, -9.772], [-1.542, 4.443, -9.76], [-6.153, 1.782, -7.884], [-6.15, -3.556, -7.882], [-4.621, 4.437, -7.875], [-3.074, 1.776, -7.866], [-4.618, -0.887, -7.864], [-1.541, -0.894, -7.863], [-1.54, 4.442, -7.857], [-7.692, 2.663, -7.252], [-4.616, 2.664, -7.25], [-4.618, -2.666, -7.25], [-6.155, 0.006, -7.248], [-1.535, 2.662, -7.248], [-3.082, 5.324, -7.244], [-3.078, -0.001, -7.245], [-4.617, -2.666, -5.343], [-6.155, 0.002, -5.342], [-3.078, 0.0, -5.34], [-4.617, 2.664, -5.343], [-0.0, -0.0, -5.344], [-1.537, 2.664, -5.342], [-3.08, 5.327, -5.34], [-6.154, -3.554, -4.727], [-1.539, 4.441, -4.728], [-4.616, -0.888, -4.728], [-6.154, 1.777, -4.727], [-1.539, -0.889, -4.728], [-3.077, 1.777, -4.728], [-4.617, 4.44, -4.727], [-6.153, -3.553, -2.831], [-1.538, 4.441, -2.831], [-4.615, -0.888, -2.831], [-6.153, 1.776, -2.831], [-1.538, -0.888, -2.831], [-3.077, 1.776, -2.831], [-4.615, 4.441, -2.831], [-1.538, 0.888, -2.204], [-3.077, 3.553, -2.204], [-6.153, -1.776, -2.204], [-1.538, 6.217, -2.204], [-3.077, -1.776, -2.204], [-4.615, 0.888, -2.204], [-6.153, 3.553, -2.204], [-1.538, 0.888, -0.317], [-3.077, 3.553, -0.317], [-6.153, -1.776, -0.317], [-1.538, 6.217, -0.317], [-3.077, -1.776, -0.317], [-4.615, 0.888, -0.317], [-6.153, 3.553, -0.317], [-4.615, -2.664, 0.314], [-6.153, 0.0, 0.314], [-3.077, 0.0, 0.314], [-4.615, 2.664, 0.314], [0.0, 0.0, 0.314], [-1.538, 2.664, 0.314], [-3.077, 5.329, 0.314], [-4.615, -2.664, 2.206], [-6.153, 0.0, 2.206], [-3.077, 0.0, 2.206], [-4.615, 2.664, 2.206], [0.0, 0.0, 2.206], [-1.538, 2.664, 2.206], [-3.077, 5.329, 2.206], [-1.538, 0.888, 2.831], [-3.077, 3.553, 2.831], [-6.153, -1.776, 2.831], [-1.538, 6.217, 2.831], [-3.077, -1.776, 2.831], [-4.615, 0.888, 2.831], [-6.153, 3.553, 2.831], [-1.539, 0.888, 4.721], [-3.077, 3.553, 4.72], [-6.153, -1.775, 4.721], [-1.54, 6.219, 4.721], [-3.076, -1.775, 4.721], [-4.616, 0.889, 4.72], [-6.154, 3.554, 4.72], [-6.154, -3.553, 5.347], [-1.54, 4.442, 5.346], [-4.614, -0.887, 5.347], [-6.154, 1.778, 5.347], [-1.539, -0.887, 5.352], [-3.078, 1.777, 5.348], [-4.615, 4.442, 5.347], [-1.541, 4.443, 7.234], [-6.154, 1.777, 7.235], [-4.616, 4.443, 7.235], [-6.154, -3.554, 7.235], [-3.078, 1.778, 7.237], [-4.612, -0.886, 7.236], [-1.539, -0.886, 7.246], [-6.153, -0.001, 7.862], [-1.539, 2.667, 7.863], [-4.616, 2.667, 7.866], [-4.618, -2.662, 7.864], [-7.689, 2.664, 7.874], [-3.079, 5.329, 7.87], [-3.078, 0.005, 7.877], [-6.152, -0.005, 9.749], [-1.538, 2.67, 9.749], [-4.625, -2.663, 9.752], [-4.618, 2.669, 9.757], [-3.084, 5.327, 9.769], [-7.682, 2.659, 9.775], [-3.078, 0.013, 9.783], [-4.63, 4.441, 10.4], [-1.536, 4.442, 10.4], [-4.619, -0.891, 10.403], [-6.139, 1.763, 10.405], [-6.16, -3.551, 10.403], [-3.076, 1.801, 10.412], [-1.536, -0.887, 10.41], [-5.852, 1.366, 12.777], [-4.895, 4.563, 12.787], [-1.521, -0.946, 12.783], [-2.974, 2.206, 12.797], [-6.354, -3.59, 12.8], [-1.432, 4.49, 12.81], [-4.568, -1.056, 12.817], [-3.031, -1.43, 14.855], [-5.0, -3.077, 14.853], [-1.528, 2.972, 14.868], [-5.867, -0.382, 14.86], [-1.091, 0.433, 14.885], [-3.773, 1.108, 14.909], [-2.113, 5.832, 14.897], [-4.001, 3.779, 14.954], [-6.247, 2.345, 15.014], [-5.646, 3.697, 17.099], [-1.584, 7.211, 17.114], [-5.183, 1.002, 17.114], [-3.624, 5.42, 17.075], [-1.102, 4.545, 17.059], [-4.653, -1.626, 17.016], [-3.091, 2.726, 17.11], [-0.514, 1.891, 17.047], [-2.6, 0.088, 17.073], [-5.235, -3.18, 19.222], [-1.043, 0.415, 19.199], [-6.204, 2.114, 19.272], [-3.079, -1.288, 19.249], [-2.084, 5.634, 19.289], [-5.615, -0.523, 19.26], [-4.243, 4.045, 19.248], [-1.533, 3.013, 19.275], [-3.585, 1.349, 19.286]]}, "structure_relaxed_in_r2scan": {"lattice_angstrom": [[-1.538, 7.993, 0.0], [-6.153, -5.329, 0.0], [-2.041, 1.14, 35.763]], "species": ["Zn", "Zn", "Zn", "Zn", "Zn", "Zn", "Zn", "Zn", "Zn", "Zn", "Zn", "Zn", "Zn", "Zn", "Zn", "C", "C", "C", "C", "C", "C", "C", "Si", "Si", "Si", "Si", "Si", "Si", "Si", "C", "C", "C", "C", "C", "C", "C", "Si", "Si", "Si", "Si", "Si", "Si", "Si", "C", "C", "C", "C", "C", "C", "C", "Si", "Si", "Si", "Si", "Si", "Si", "Si", "C", "C", "C", "C", "C", "C", "C", "Si", "Si", "Si", "Si", "Si", "Si", "Si", "C", "C", "C", "C", "C", "C", "C", "Si", "Si", "Si", "Si", "Si", "Si", "Si", "C", "C", "C", "C", "C", "C", "C", "Si", "Si", "Si", "Si", "Si", "Si", "Si", "C", "C", "C", "C", "C", "C", "C", "Si", "Si", "Si", "Si", "Si", "Si", "Si", "C", "C", "C", "C", "C", "C", "C", "Si", "Si", "Si", "Si", "Si", "Si", "Si", "C", "C", "C", "C", "C", "C", "C", "Si", "Si", "Si", "Si", "Si", "Si", "Si", "Zn", "Zn", "Zn", "Zn", "Zn", "Zn", "Zn", "Zn", "Zn", "Zn", "Zn", "Zn", "Zn", "Zn", "Zn", "Zn", "Zn", "Zn", "Zn", "Zn", "Zn", "Zn", "Zn", "Zn", "Zn", "Zn", "Zn", "Zn", "Zn", "Zn", "Zn", "Zn", "Zn", "Zn"], "cartesian_positions_angstrom": [[-5.801, 0.765, -14.336], [-4.162, 4.985, -14.324], [-3.747, 2.432, -14.353], [-0.997, 1.856, -14.346], [-5.015, -1.979, -14.338], [-3.089, -0.106, -14.305], [-1.61, 4.383, -14.3], [-2.001, 7.298, -14.348], [-6.091, 3.971, -12.357], [-1.326, 6.113, -12.29], [-3.088, 3.703, -12.293], [-6.398, -1.825, -12.288], [-4.442, 0.976, -12.298], [-3.204, -1.63, -12.298], [-1.548, 0.579, -12.291], [-6.151, 3.563, -10.387], [-4.608, 0.892, -10.342], [-1.533, 6.214, -10.338], [-1.536, 0.88, -10.344], [-6.163, -1.776, -10.333], [-3.074, 3.557, -10.332], [-3.081, -1.774, -10.337], [-6.148, 1.786, -9.792], [-6.155, -3.556, -9.777], [-4.615, 4.443, -9.768], [-3.069, 1.777, -9.768], [-4.621, -0.884, -9.768], [-1.535, -0.894, -9.762], [-1.54, 4.444, -9.746], [-6.149, 1.785, -7.879], [-6.15, -3.555, -7.871], [-4.616, 4.441, -7.866], [-3.071, 1.778, -7.866], [-4.617, -0.886, -7.866], [-1.536, -0.892, -7.862], [-1.537, 4.443, -7.852], [-7.688, 2.664, -7.244], [-4.612, 2.665, -7.244], [-4.616, -2.664, -7.242], [-6.152, 0.007, -7.243], [-1.534, 2.663, -7.239], [-3.077, 5.329, -7.236], [-3.075, 0.001, -7.242], [-4.615, -2.663, -5.343], [-6.152, 0.004, -5.343], [-3.076, 0.0, -5.343], [-4.613, 2.665, -5.343], [0.002, 0.0, -5.343], [-1.536, 2.664, -5.34], [-3.077, 5.329, -5.339], [-6.152, -3.552, -4.722], [-1.537, 4.442, -4.723], [-4.615, -0.887, -4.723], [-6.152, 1.778, -4.723], [-1.538, -0.888, -4.723], [-3.076, 1.776, -4.723], [-4.615, 4.441, -4.722], [-6.153, -3.553, -2.831], [-1.538, 4.441, -2.831], [-4.615, -0.888, -2.831], [-6.153, 1.776, -2.831], [-1.538, -0.888, -2.831], [-3.077, 1.776, -2.831], [-4.615, 4.441, -2.831], [-1.538, 0.888, -2.204], [-3.077, 3.553, -2.204], [-6.153, -1.776, -2.204], [-1.538, 6.217, -2.204], [-3.077, -1.776, -2.204], [-4.615, 0.888, -2.204], [-6.153, 3.553, -2.204], [-1.538, 0.888, -0.317], [-3.077, 3.553, -0.317], [-6.153, -1.776, -0.317], [-1.538, 6.217, -0.317], [-3.077, -1.776, -0.317], [-4.615, 0.888, -0.317], [-6.153, 3.553, -0.317], [-4.615, -2.664, 0.314], [-6.153, 0.0, 0.314], [-3.077, 0.0, 0.314], [-4.615, 2.664, 0.314], [0.0, 0.0, 0.314], [-1.538, 2.664, 0.314], [-3.077, 5.329, 0.314], [-4.615, -2.664, 2.206], [-6.153, 0.0, 2.206], [-3.077, 0.0, 2.206], [-4.615, 2.664, 2.206], [0.0, 0.0, 2.206], [-1.538, 2.664, 2.206], [-3.077, 5.329, 2.206], [-1.538, 0.888, 2.831], [-3.077, 3.553, 2.831], [-6.153, -1.776, 2.831], [-1.538, 6.217, 2.831], [-3.077, -1.776, 2.831], [-4.615, 0.888, 2.831], [-6.153, 3.553, 2.831], [-1.538, 0.884, 4.726], [-3.076, 3.549, 4.724], [-6.152, -1.779, 4.727], [-1.539, 6.215, 4.725], [-3.074, -1.778, 4.725], [-4.615, 0.885, 4.723], [-6.152, 3.55, 4.723], [-6.152, -3.558, 5.345], [-1.539, 4.438, 5.345], [-4.611, -0.891, 5.345], [-6.154, 1.774, 5.342], [-1.537, -0.892, 5.353], [-3.076, 1.771, 5.344], [-4.614, 4.439, 5.345], [-1.54, 4.436, 7.238], [-6.152, 1.767, 7.234], [-4.615, 4.436, 7.238], [-6.153, -3.565, 7.239], [-3.074, 1.768, 7.237], [-4.608, -0.894, 7.24], [-1.537, -0.896, 7.258], [-6.149, -0.01, 7.856], [-1.536, 2.658, 7.857], [-4.614, 2.657, 7.852], [-4.618, -2.672, 7.86], [-7.684, 2.652, 7.876], [-3.08, 5.318, 7.879], [-3.074, -0.002, 7.88], [-6.146, -0.016, 9.747], [-1.535, 2.661, 9.75], [-4.628, -2.676, 9.758], [-4.617, 2.655, 9.739], [-3.089, 5.31, 9.798], [-7.68, 2.642, 9.793], [-3.074, 0.006, 9.803], [-4.642, 4.414, 10.395], [-1.528, 4.434, 10.395], [-4.616, -0.904, 10.395], [-6.127, 1.751, 10.395], [-6.168, -3.567, 10.398], [-3.079, 1.802, 10.398], [-1.538, -0.902, 10.429], [-5.68, 1.295, 12.739], [-5.193, 4.301, 12.756], [-1.521, -0.892, 12.802], [-3.008, 2.426, 12.748], [-6.478, -3.568, 12.807], [-1.27, 4.513, 12.794], [-4.615, -1.188, 12.802], [-3.065, -1.368, 14.877], [-5.075, -3.01, 14.872], [-1.574, 3.031, 14.868], [-5.798, -0.354, 14.889], [-1.086, 0.457, 14.906], [-3.72, 1.204, 14.875], [-2.105, 5.829, 14.89], [-4.032, 3.922, 14.989], [-6.234, 2.378, 14.948], [-5.665, 3.72, 17.124], [-1.586, 7.238, 17.108], [-5.184, 1.024, 17.106], [-3.628, 5.474, 17.123], [-1.094, 4.559, 17.086], [-4.645, -1.621, 17.083], [-3.111, 2.758, 17.11], [-0.528, 1.921, 17.076], [-2.588, 0.122, 17.09], [-5.211, -3.164, 19.279], [-1.046, 0.463, 19.254], [-6.215, 2.16, 19.267], [-3.106, -1.3, 19.295], [-2.084, 5.727, 19.279], [-5.645, -0.505, 19.254], [-4.166, 4.019, 19.276], [-1.532, 3.059, 19.28], [-3.609, 1.374, 19.267]]}}, {"contact_face": "(0001)", "contact_strains_percent": [1.4, 1.4], "area_angstrom2": 24.6, "formula": "C27Si27Zn22", "electron_barrier_eV": 1.27, "hole_barrier_eV": 1.64, "interface_energy_J_per_m2": 1.64, "rough_electron_barrier_at_the_opposite_face_eV": 2.26, "k_mesh": [6, 6, 1], "largest_force_eV_per_angstrom": 0.103, "relaxation_settled": true, "thickest_mixed_layer_angstrom": 0.0, "contact_atoms": 22, "contact_atoms_over_3.6_angstrom_from_the_semiconductors": 16, "structure_from_the_learned_potential": {"lattice_angstrom": [[0.0, 5.329, 0.0], [-4.615, -2.664, 0.0], [1.413, 1.199, 36.296]], "species": ["Zn", "Zn", "Zn", "Zn", "Zn", "Zn", "Zn", "C", "C", "C", "Si", "Si", "Si", "C", "C", "C", "Si", "Si", "Si", "C", "C", "C", "Si", "Si", "Si", "C", "C", "C", "Si", "Si", "Si", "C", "C", "C", "Si", "Si", "Si", "C", "C", "C", "Si", "Si", "Si", "C", "C", "C", "Si", "Si", "Si", "C", "C", "C", "Si", "Si", "Si", "C", "C", "C", "Si", "Si", "Si", "Zn", "Zn", "Zn", "Zn", "Zn", "Zn", "Zn", "Zn", "Zn", "Zn", "Zn", "Zn", "Zn", "Zn", "Zn"], "cartesian_positions_angstrom": [[-3.075, 3.551, -14.766], [-0.761, 4.873, -14.387], [-0.764, 2.231, -14.387], [-3.091, 0.884, -14.382], [-3.087, -1.782, -12.354], [-4.62, 0.884, -12.311], [-1.544, 0.886, -12.315], [-3.078, -1.779, -10.373], [-0.001, 3.55, -10.348], [-1.54, 0.886, -10.347], [-3.079, 1.775, -9.78], [-1.541, 4.438, -9.781], [-4.616, -0.891, -9.78], [-3.078, 1.777, -7.871], [-1.542, 4.438, -7.871], [-4.614, -0.891, -7.871], [-1.539, 2.663, -7.247], [-4.617, 2.662, -7.247], [-3.078, -0.001, -7.247], [-3.078, -0.0, -5.342], [-0.001, -0.001, -5.342], [-1.539, 2.664, -5.342], [-0.0, 1.776, -4.726], [-1.539, 4.44, -4.726], [-3.077, 1.776, -4.726], [0.0, 1.776, -2.831], [-1.538, 4.441, -2.831], [-3.077, 1.776, -2.831], [-1.538, 0.888, -2.204], [-3.077, -1.776, -2.204], [0.0, 3.553, -2.204], [-1.538, 0.888, -0.317], [-3.077, -1.776, -0.317], [0.0, 3.553, -0.317], [-3.077, 0.0, 0.314], [0.0, 0.0, 0.314], [-1.538, 2.664, 0.314], [-3.077, 0.0, 2.206], [0.0, 0.0, 2.206], [-1.538, 2.664, 2.206], [-1.538, 0.888, 2.831], [-3.077, -1.776, 2.831], [0.0, 3.553, 2.831], [-1.539, 0.887, 4.721], [-3.077, -1.777, 4.721], [0.0, 3.553, 4.721], [-0.001, 1.776, 5.347], [-1.539, 4.44, 5.348], [-3.076, 1.776, 5.349], [-4.616, -0.887, 7.236], [-1.539, 4.441, 7.238], [-3.076, 1.778, 7.239], [-4.616, 2.666, 7.867], [-3.079, 0.001, 7.868], [-1.537, 2.665, 7.873], [-4.617, 2.669, 9.758], [-3.083, 0.002, 9.763], [-1.535, 2.666, 9.775], [-3.081, 1.779, 10.4], [-4.613, -0.89, 10.411], [-1.54, -0.88, 10.403], [-1.619, -0.732, 12.783], [-3.086, 1.845, 12.784], [-4.524, -1.11, 12.842], [-2.458, 3.374, 14.884], [-0.092, 4.736, 14.874], [-2.41, 0.713, 14.942], [-0.145, 2.123, 15.253], [-1.662, -0.589, 17.142], [-3.963, -1.933, 17.3], [-1.672, 2.078, 17.329], [-3.97, 0.752, 17.331], [-2.445, 0.769, 19.5], [-0.128, 2.083, 19.683], [-2.445, 3.407, 19.491], [-0.117, 4.752, 19.486]]}, "structure_relaxed_in_r2scan": {"lattice_angstrom": [[0.0, 5.329, 0.0], [-4.615, -2.664, 0.0], [1.395, 1.243, 36.317]], "species": ["Zn", "Zn", "Zn", "Zn", "Zn", "Zn", "Zn", "C", "C", "C", "Si", "Si", "Si", "C", "C", "C", "Si", "Si", "Si", "C", "C", "C", "Si", "Si", "Si", "C", "C", "C", "Si", "Si", "Si", "C", "C", "C", "Si", "Si", "Si", "C", "C", "C", "Si", "Si", "Si", "C", "C", "C", "Si", "Si", "Si", "C", "C", "C", "Si", "Si", "Si", "C", "C", "C", "Si", "Si", "Si", "Zn", "Zn", "Zn", "Zn", "Zn", "Zn", "Zn", "Zn", "Zn", "Zn", "Zn", "Zn", "Zn", "Zn", "Zn"], "cartesian_positions_angstrom": [[-3.077, 3.526, -14.724], [-0.773, 4.878, -14.4], [-0.762, 2.216, -14.38], [-3.082, 0.873, -14.381], [-3.083, -1.773, -12.32], [-4.622, 0.874, -12.311], [-1.547, 0.897, -12.313], [-3.08, -1.773, -10.349], [-0.004, 3.556, -10.341], [-1.541, 0.892, -10.342], [-3.079, 1.777, -9.774], [-1.54, 4.446, -9.774], [-4.62, -0.885, -9.773], [-3.077, 1.778, -7.869], [-1.54, 4.44, -7.869], [-4.614, -0.888, -7.868], [-1.538, 2.665, -7.245], [-4.615, 2.665, -7.244], [-3.077, 0.0, -7.244], [-3.077, 0.001, -5.345], [-0.001, -0.0, -5.344], [-1.538, 2.665, -5.344], [-0.0, 1.776, -4.724], [-1.539, 4.441, -4.724], [-3.077, 1.776, -4.723], [0.0, 1.776, -2.831], [-1.538, 4.441, -2.831], [-3.077, 1.776, -2.831], [-1.538, 0.888, -2.204], [-3.077, -1.776, -2.204], [0.0, 3.553, -2.204], [-1.538, 0.888, -0.317], [-3.077, -1.776, -0.317], [0.0, 3.553, -0.317], [-3.077, 0.0, 0.314], [0.0, 0.0, 0.314], [-1.538, 2.664, 0.314], [-3.077, 0.0, 2.206], [0.0, 0.0, 2.206], [-1.538, 2.664, 2.206], [-1.538, 0.888, 2.831], [-3.077, -1.776, 2.831], [0.0, 3.553, 2.831], [-1.537, 0.884, 4.724], [-3.075, -1.78, 4.724], [0.002, 3.55, 4.725], [0.001, 1.773, 5.344], [-1.537, 4.436, 5.347], [-3.074, 1.773, 5.346], [-4.612, -0.896, 7.24], [-1.535, 4.431, 7.244], [-3.072, 1.769, 7.243], [-4.611, 2.656, 7.864], [-3.075, -0.009, 7.865], [-1.532, 2.655, 7.872], [-4.612, 2.653, 9.763], [-3.078, -0.011, 9.767], [-1.532, 2.654, 9.788], [-3.078, 1.763, 10.393], [-4.607, -0.904, 10.406], [-1.537, -0.891, 10.399], [-1.658, -0.688, 12.776], [-3.048, 1.83, 12.791], [-4.462, -1.241, 12.806], [-2.464, 3.408, 14.856], [-0.118, 4.798, 14.844], [-2.427, 0.73, 14.965], [-0.169, 2.184, 15.177], [-1.673, -0.564, 17.21], [-3.97, -1.913, 17.255], [-1.682, 2.104, 17.299], [-3.981, 0.774, 17.302], [-2.454, 0.796, 19.541], [-0.132, 2.094, 19.601], [-2.451, 3.43, 19.532], [-0.122, 4.762, 19.54]]}}, {"contact_face": "(10-10)", "contact_strains_percent": [1.4, -3.6], "area_angstrom2": 24.6, "formula": "C27Si27Zn23", "electron_barrier_eV": 0.92, "hole_barrier_eV": 1.99, "interface_energy_J_per_m2": 1.76, "rough_electron_barrier_at_the_opposite_face_eV": 2.5, "k_mesh": [6, 6, 1], "largest_force_eV_per_angstrom": 0.189, "relaxation_settled": true, "thickest_mixed_layer_angstrom": 0.0, "contact_atoms": 23, "contact_atoms_over_3.6_angstrom_from_the_semiconductors": 16, "structure_from_the_learned_potential": {"lattice_angstrom": [[0.0, 5.329, 0.0], [-4.615, -2.664, 0.0], [-0.874, -1.827, 36.709]], "species": ["Zn", "Zn", "Zn", "Zn", "Zn", "Zn", "Zn", "C", "C", "C", "Si", "Si", "Si", "C", "C", "C", "Si", "Si", "Si", "C", "C", "C", "Si", "Si", "Si", "C", "C", "C", "Si", "Si", "Si", "C", "C", "C", "Si", "Si", "Si", "C", "C", "C", "Si", "Si", "Si", "C", "C", "C", "Si", "Si", "Si", "C", "C", "C", "Si", "Si", "Si", "C", "C", "C", "Si", "Si", "Si", "Zn", "Zn", "Zn", "Zn", "Zn", "Zn", "Zn", "Zn", "Zn", "Zn", "Zn", "Zn", "Zn", "Zn", "Zn", "Zn"], "cartesian_positions_angstrom": [[-1.653, 0.904, -14.855], [-1.594, 3.563, -14.39], [-3.9, 2.248, -14.348], [-3.893, -0.452, -14.347], [-1.506, 0.877, -12.387], [-4.642, 0.89, -12.296], [-3.121, 3.554, -12.298], [-1.538, 0.886, -10.384], [-4.616, 0.887, -10.334], [-3.077, 3.552, -10.34], [-1.54, -0.887, -9.778], [-3.074, 1.773, -9.781], [-0.004, 1.774, -9.777], [-1.541, -0.885, -7.869], [-3.075, 1.774, -7.87], [-0.006, 1.774, -7.868], [-1.541, 2.665, -7.246], [-0.001, -0.002, -7.246], [-3.08, -0.001, -7.246], [-3.079, -0.0, -5.341], [-0.001, -0.0, -5.341], [-1.54, 2.665, -5.34], [-0.002, 1.776, -4.726], [-1.54, 4.442, -4.726], [-3.078, 1.776, -4.726], [0.0, 1.776, -2.831], [-1.538, 4.441, -2.831], [-3.077, 1.776, -2.831], [-1.538, 0.888, -2.204], [-3.077, -1.776, -2.204], [0.0, 3.553, -2.204], [-1.538, 0.888, -0.317], [-3.077, -1.776, -0.317], [0.0, 3.553, -0.317], [-3.077, 0.0, 0.314], [0.0, 0.0, 0.314], [-1.538, 2.664, 0.314], [-3.077, 0.0, 2.206], [0.0, 0.0, 2.206], [-1.538, 2.664, 2.206], [-1.538, 0.888, 2.831], [-3.077, -1.776, 2.831], [0.0, 3.553, 2.831], [-1.538, 0.889, 4.723], [-3.077, -1.774, 4.724], [-0.0, 3.554, 4.723], [-0.001, 1.778, 5.345], [-1.538, 4.442, 5.346], [-3.076, 1.778, 5.345], [-4.614, -0.888, 7.242], [-1.538, 4.441, 7.243], [-3.074, 1.777, 7.243], [-4.614, 2.664, 7.861], [-3.076, 0.0, 7.862], [-1.536, 2.666, 7.865], [-4.614, 2.665, 9.763], [-3.077, 0.002, 9.766], [-1.54, 2.663, 9.774], [-4.612, -0.892, 10.389], [-1.54, -0.881, 10.404], [-3.08, 1.776, 10.422], [-0.919, 3.117, 12.7], [-0.999, 0.37, 12.725], [-3.326, -0.967, 12.791], [-3.217, 1.743, 12.852], [-2.428, 0.377, 14.986], [-2.403, 3.089, 14.988], [-0.129, 4.406, 15.04], [-0.188, 1.738, 15.43], [-3.012, -0.927, 17.327], [-3.078, 1.734, 17.219], [-0.753, 0.412, 17.709], [-0.76, 3.057, 17.725], [-3.103, 0.427, 19.665], [-3.103, 3.044, 19.669], [-0.8, 1.737, 20.158], [-0.745, 4.403, 20.006]]}, "structure_relaxed_in_r2scan": {"lattice_angstrom": [[0.0, 5.329, 0.0], [-4.615, -2.664, 0.0], [-0.984, -2.172, 36.838]], "species": ["Zn", "Zn", "Zn", "Zn", "Zn", "Zn", "Zn", "C", "C", "C", "Si", "Si", "Si", "C", "C", "C", "Si", "Si", "Si", "C", "C", "C", "Si", "Si", "Si", "C", "C", "C", "Si", "Si", "Si", "C", "C", "C", "Si", "Si", "Si", "C", "C", "C", "Si", "Si", "Si", "C", "C", "C", "Si", "Si", "Si", "C", "C", "C", "Si", "Si", "Si", "C", "C", "C", "Si", "Si", "Si", "Zn", "Zn", "Zn", "Zn", "Zn", "Zn", "Zn", "Zn", "Zn", "Zn", "Zn", "Zn", "Zn", "Zn", "Zn", "Zn"], "cartesian_positions_angstrom": [[-2.046, 0.929, -14.97], [-1.983, 3.604, -14.616], [-4.324, 2.284, -14.247], [-4.326, -0.449, -14.254], [-1.293, 0.84, -12.391], [-4.692, 0.897, -12.246], [-3.207, 3.61, -12.303], [-1.536, 0.889, -10.39], [-4.617, 0.888, -10.304], [-3.072, 3.558, -10.338], [-1.538, -0.882, -9.768], [-3.07, 1.778, -9.784], [-0.002, 1.776, -9.76], [-1.548, -0.883, -7.864], [-3.077, 1.78, -7.871], [-0.005, 1.773, -7.86], [-1.543, 2.666, -7.244], [-0.005, -0.001, -7.243], [-3.082, 0.005, -7.243], [-3.085, -0.0, -5.341], [0.0, 0.0, -5.341], [-1.546, 2.671, -5.342], [-0.009, 1.778, -4.726], [-1.542, 4.446, -4.726], [-3.08, 1.775, -4.724], [0.0, 1.776, -2.831], [-1.538, 4.441, -2.831], [-3.077, 1.776, -2.831], [-1.538, 0.888, -2.204], [-3.077, -1.776, -2.204], [0.0, 3.553, -2.204], [-1.538, 0.888, -0.317], [-3.077, -1.776, -0.317], [0.0, 3.553, -0.317], [-3.077, 0.0, 0.314], [0.0, 0.0, 0.314], [-1.538, 2.664, 0.314], [-3.077, 0.0, 2.206], [0.0, 0.0, 2.206], [-1.538, 2.664, 2.206], [-1.538, 0.888, 2.831], [-3.077, -1.776, 2.831], [0.0, 3.553, 2.831], [-1.535, 0.89, 4.728], [-3.078, -1.78, 4.728], [0.005, 3.553, 4.728], [0.0, 1.777, 5.346], [-1.535, 4.437, 5.336], [-3.072, 1.778, 5.349], [-4.61, -0.888, 7.245], [-1.539, 4.431, 7.233], [-3.074, 1.784, 7.25], [-4.624, 2.66, 7.86], [-3.068, 0.003, 7.844], [-1.529, 2.663, 7.882], [-4.62, 2.646, 9.773], [-3.068, -0.004, 9.716], [-1.518, 2.651, 9.828], [-4.563, -0.909, 10.389], [-1.564, -0.882, 10.418], [-3.082, 1.744, 10.403], [-0.872, 2.648, 13.208], [-1.111, -0.042, 12.952], [-3.353, -1.273, 12.597], [-3.295, 1.48, 12.764], [-3.015, 0.067, 14.885], [-2.987, 2.799, 14.931], [-0.684, 4.109, 15.526], [-0.708, 1.402, 15.601], [-3.058, -1.246, 17.235], [-3.041, 1.405, 17.208], [-0.732, 0.083, 17.947], [-0.744, 2.752, 17.946], [-3.001, 0.089, 19.559], [-3.004, 2.728, 19.581], [-0.726, 1.412, 20.32], [-0.66, 4.075, 20.304]]}}], "notes_on_the_results": {"notes": ["the learned potential has this contact's own cell up to 12% from r²SCAN's, so its choice of cells, and the strain energy that the interface energy rests on, are less sure"]}, "run_times": ["structure search with the learned potential PET-MAD, 3 runs (76 to 175 atoms): 339 to 1,299 s each on 16 vCPUs (AMD EPYC, Intel Xeon).", "r²SCAN relaxation in our DFT code, 3 runs (76 to 175 atoms): 155 to 395 s each on 16 vCPUs (AMD EPYC, Intel Xeon).", "r²SCAN single point in our DFT code (175 atoms): 512 s on 16 vCPUs (Intel Xeon).", "r²SCAN single point in our DFT code, 2 runs (76 to 77 atoms): 126 to 154 s each on 16 vCPUs (AMD EPYC, Intel Xeon)."]}